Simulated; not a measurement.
{"formula": "PtAg2Au6", "space_group": "C2/m", "property": "relaxed structure and formation energy", "method": {"name": "r²SCAN", "program": "dft", "known_error": "On alloys and other crystals with few anions or none in our tests, it missed measured formation enthalpies by 0.05 eV per atom and volumes by 1.5% on average. Its competing phases and elements may have used any of our builds. Put on one zero, their energies agreed within 0.13 meV per atom in nine of ten, but about one magnetic run in fifty ended in another state."}, "notes": ["A learned potential took the relaxation's first steps, and DFT finished it. No distortion of lower symmetry was looked for, except any that an order of spins or orbitals brings, so the crystal may be unstable against one.", "The values with spin–orbit coupling rest on a further run, with no atom moved. All the others leave it out.", "The hull is built from a list of measured and predicted phases of these elements, in the same method. Most of those were relaxed by a learned potential and then loosely by DFT, which in a few left the potential's cell as it was.", "In our tests the cohesive energies of 22 transition metals missed by 0.4 eV per atom on average, and a compound carries its elements' errors in proportion.", "The states at the Fermi level are averaged over about 0.1 eV.", "A label such as Au1 counts that element's sites, in the structure's order.", "The formation energy is relative to fcc Pt, fcc Ag and fcc Au.", "Our list of phases has no other structure of this formula, so none was compared."], "structure": {"cell": {"a": 9.062, "b": 4.109, "c": 8.691, "beta": 107.44}, "sites": [["Pt", "2a", 0, 0, 0], ["Ag", "4i", 0.3321, 0, 0.4439], ["Au", "4i", 0.0016, 0, 0.6666], ["Au", "4i", 0.3314, 0, 0.1106], ["Au", "4i", 0.3378, 0, 0.7801]], "relaxed_in": "r²SCAN", "before_relaxation": {"source": "a calculated one from the Alexandria database", "space_group": "C2/m", "cell": {"a": 9.196, "b": 4.121, "c": 8.82, "beta": 108.02}, "sites": [["Pt", "2a", 0, 0, 0], ["Ag", "4i", 0.3324, 0, 0.4441], ["Au", "4i", 0.0016, 0, 0.6673], ["Au", "4i", 0.3317, 0, 0.1104], ["Au", "4i", 0.3378, 0, 0.7806]]}}, "values": {"formation_energy_eV_per_atom": -0.031, "energy_above_hull_meV_per_atom": 22, "cohesive_energy_eV_per_atom": 3.58, "band_gap_eV": 0.0, "states_at_fermi_level_per_eV_per_atom": 0.29, "unenhanced_sommerfeld_coefficient_mJ_per_K2_per_mol_of_atoms": 0.69, "density_g_per_cm3": 17.13, "volume_Å3_per_atom": 17.15, "magnetic_order": "none", "formation_energy_with_spin_orbit_eV_per_atom": -0.031, "band_gap_with_spin_orbit_eV": 0.0, "states_at_fermi_level_with_spin_orbit_per_eV_per_atom": 0.31, "dimensions_of_bonding": 3, "is_polar": false, "nearest_neighbours_Å": {"Au–Au": 2.86, "Ag–Ag": 2.87, "Pt–Au": 2.87}, "neighbours": {"Pt": "12 Au (2 at 2.87, 8 at 2.89 and 2 at 2.90 Å) [cuboctahedron]", "Ag": "3 Ag (2 at 2.87 and 1 at 2.90 Å) and 9 Au at 2.88 to 2.93 Å [cuboctahedron]", "Au1": "6 Au at 2.88 to 2.92 Å, 5 Ag (2 at 2.88, 1 at 2.89 and 2 at 2.92 Å) and 1 Pt at 2.90 Å [cuboctahedron]", "Au2": "8 Au at 2.86 to 2.92 Å, 3 Pt (1 at 2.87 and 2 at 2.89 Å) and 1 Ag at 2.90 Å [cuboctahedron]", "Au3": "7 Au at 2.86 to 2.91 Å, 2 Pt at 2.89 Å and 3 Ag (1 at 2.91 and 2 at 2.93 Å) [cuboctahedron]"}, "lowest_mixture_of_other_formulas": [{"formula": "AgAu3", "space_group": "Pm-3m", "share_of_atoms": 0.889, "formation_energy_eV_per_atom": -0.06, "structure_is_from": "the Materials Project"}, {"formula": "Pt", "share_of_atoms": 0.111}], "energy_above_that_mixture_meV_per_atom": 22}, "notes_on_the_results": {"notes": ["No lower state came from starting with parallel or opposed spins."]}, "run_times": {"relaxation_and_ground_state": ["The learned potential PET-MAD, first guess at the structure, which DFT may not use (9 atoms): 15 s on 4 vCPUs (AMD EPYC).", "r²SCAN single point, 3 runs (9 atoms): from 12 s (240 k-points, light settings) to 15 s (72 k-points, spin-polarised) on 4 vCPUs (AMD EPYC), summing to 40 s.", "r²SCAN single point, 8 runs: from 7 s (9 atoms, 240 k-points, spin-polarised, light settings) to 26 s (18 atoms, 120 k-points, spin-polarised, light settings) on 16 vCPUs (AMD EPYC), summing to 2.2 min.", "r²SCAN relaxation, 2 runs (9 atoms): 11 s (240 k-points, 6 steps) and 14 s (576 k-points, 5 steps) on 16 vCPUs (AMD EPYC).", "r²SCAN single point with band energies (9 atoms, 300 k-points, bands at 432 k-points): 20 s on 16 vCPUs (AMD EPYC).", "r²SCAN single point with density of states (9 atoms, 144 k-points, 1,152-point k-mesh for the density of states): 12 s on 16 vCPUs (AMD EPYC).", "r²SCAN+SOC single point with density of states (9 atoms, 144 k-points, 1,152-point k-mesh for the density of states): 35 s on 16 vCPUs (AMD EPYC).", "Together these used 63 vCPU-minutes."]}}